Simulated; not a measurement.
{"formula": "AlAs", "space_group": "F-43m", "property": "the electronic and static permittivities, Born charges and optical vibrations at Γ", "method": {"name": "the dielectric response, starting from the crystal as relaxed in PBEsol", "program": "our DFT code", "run_in": "PBEsol", "as_run": ["Our DFT code calculated the response to a field and the vibrations at Γ by perturbation theory in PBEsol, for the relaxed crystal. The k-mesh may be coarse for the vibrations. It wasn't refined further, since a small error in their forces would change the static permittivity by under 4%."], "by_quantity": ["birefringence: PBEsol, of the electrons alone, at long wavelengths; in size", "refractive index: PBEsol, of the electrons alone, at long wavelengths"], "in_general": "Perturbation theory gives the electronic permittivity and, except in most magnets, the Born charges. Where it can't take the ground state's functional, another stands in. Harmonic vibrations give the ions' part. Against measurements, r²SCAN's electronic permittivity was typically 5% off (HSE06's 2%), at worst 31% high or 66% low, and the top frequency 3%. Across 120 crystals, r²SCAN's static permittivity was typically 4% off below 20, and 21% above. Our DFT code gives the electrons' response and force constants. A repeat uses VASP. Our own scripts take slopes where runs give only forces or Berry phases, impose symmetry and sum rules, find the modes, and apply Gonze and Lee's formulas."}, "caution": "Some of these results are doubtful; see the notes after them.", "values": {"electronic_permittivity": 9.52, "static_permittivity": 11.5, "refractive_index": 3.085, "birefringence": 0, "lowest_optical_vibration_at_Γ_in_cm⁻¹": 353, "highest_vibration_at_Γ_without_the_longitudinal_shift_in_cm⁻¹": 353, "highest_vibration_at_Γ_with_the_longitudinal_shift_in_cm⁻¹": 389}, "structure": {"cell": {"a": 5.676}, "sites": [["Al", "4a", 0, 0, 0], ["As", "4c", 0.25, 0.25, 0.25]], "relaxed_in": "PBEsol", "starting_structure": "a measured one from the Crystallography Open Database"}, "notes_on_the_results": {"notes": ["Our DFT code calculated the response to a field and the vibrations at Γ by perturbation theory in PBEsol, for the relaxed crystal. The k-mesh may be coarse for the vibrations. It wasn't refined further, since a small error in their forces would change the static permittivity by under 4%.", "Electronic permittivity ε∞, with the ions held: 9.52. Well below the gap and above the vibrations, the mean gives a refractive index of 3.085.", "Born charges in e, as means over directions: Al +2.16, As −2.16.", "Static permittivity, with the ions free and the cell held: 11.5. The ions' part comes from the vibration at 353 cm⁻¹, whose kinetic energy is 74% Al and 26% As.", "Optical vibrations at Γ, without the longitudinal shift, in cm⁻¹: 353* (×3). Those marked * are infrared-active. With the field that a long polar wave brings, the highest frequency in any direction is 389 cm⁻¹."]}, "run_times": {"this_calculation": ["Our DFT code, PBEsol DFPT Γ-point phonons, permittivity and Born charges with their ground state (2 atoms, 7×7×7 k-mesh, 10×10×10 non-uniform k-mesh for the field's response in a reduced basis): 10 s on 4 vCPUs (Intel Xeon)."]}}